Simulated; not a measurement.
{"formula": "Ru2Rh", "space_group": "C2/m", "property": "plasma frequency and Fermi velocity", "method": {"name": "r²SCAN", "program": "The DFT code and BoltzTraP2 26.3.1", "known_error": "In our tests on 28 metals, its plasma frequencies missed the measured ones by 13% in the median and were mostly too high, most of all in the magnets Fe and FeSn, at 1.7 and 2.6 times the measured."}, "notes": ["BoltzTraP2 interpolated the bands from 1926 irreducible k-points. The sums over the Fermi surface are at 300 K, without spin–orbit coupling. The plasma frequency is Drude's, unscreened. All electrons are taken to have one mean free path λ, which isn't calculated. Correlations that make electrons heavier are left out."], "caution": "The crystal's structure or ground state is in some doubt; see the notes after the results.", "structure": {"cell": {"a": 9.766, "b": 2.703, "c": 6.345, "beta": 103.64}, "sites": [["Ru", "4i", 0.1419, 0, 0.0293], ["Ru", "4i", 0.1975, 0, 0.6416], ["Rh", "4i", 0.4729, 0, 0.6958]], "relaxed_in": "r²SCAN", "starting_structure": "a calculated one from the Alexandria database"}, "values": {"plasma_frequency_eV": 6.99, "rms_fermi_velocity_1e5_m_per_s": 5.23, "resistivity_times_mean_free_path_1e-16_ohm_m2": 5.69, "lowest_plasma_frequency_eV": 6.0, "highest_plasma_frequency_eV": 7.77, "resistivity_times_mean_free_path_along_best_axis_1e-16_ohm_m2": 4.76, "resistivity_times_mean_free_path_along_worst_axis_1e-16_ohm_m2": 8.0}, "ground_state": {"method": "r²SCAN", "program": "dft", "energy_above_hull_meV_per_atom": 14, "magnetic_order": "none"}, "notes_on_the_results": {"notes": ["The plasma frequency is 7.77 eV along b, 7.09 at 7° from [10−1] and 6.00 at 21° from the normal to the ab plane, with a root mean square of 6.99. On their own k-mesh, these sums have 0.93 states per eV and atom at the Fermi level.", "The resistivity times λ is 4.76 × 10⁻¹⁶ Ω m² along b, 5.20 at 6° from [10−1] and 8.00 at 23° from the normal to the ab plane, with a harmonic mean of 5.69.", "The remaining notes are on the crystal's structure and ground state.", "The crystal lies 14 meV per atom above another structure of this formula, one from Alexandria in space group Cmcm."]}, "run_times": {"this_property": ["r²SCAN single point with band energies (6 atoms, 576 k-points, bands at 262 k-points): 17 s on 4 vCPUs (Intel Xeon).", "r²SCAN single point with band energies, 5 runs (6 atoms, 576 k-points): from 8 s (bands at 760 k-points) to 13 s (bands at 963 k-points) on 16 vCPUs (AMD EPYC), summing to 50 s.", "BoltzTraP2, band interpolation and Boltzmann transport, 3 runs (6 atoms, 11 bands): from 12 s (262 irreducible k-points) to 27 s (1,926 irreducible k-points) on 4 vCPUs (Intel Xeon), summing to 53 s.", "Together these used 18 vCPU-minutes."]}}